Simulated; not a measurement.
{"formula": "LaN", "space_group": "Fm-3m", "property": "sound speeds, the Debye temperature, and rough estimates of the thermal conductivity", "method": {"name": "Christoffel's equation for sound, starting from the crystal as relaxed in r²SCAN", "program": "dft", "run_in": "r²SCAN", "by_quantity": ["Debye temperature, longitudinal speed of sound, transverse speed of sound: r²SCAN, from the elastic constants"], "in_general": "The elastic constants, from strained cells in the ground state's own method, give the speeds and the Debye temperature. Cahill's model gives the conductivity of a glass, and Slack's formula a rough one for the crystal, with no scattering calculated and the anharmonicity guessed from Poisson's ratio. In our test on 51 measured crystals, with r²SCAN's elastic constants, Slack's was typically off by a factor of 2.6, either way. The ground state's own program gives the stresses. Our own scripts fit the elastic constants to them, and apply the published formulas."}, "values": {"longitudinal_sound_speed_of_a_polycrystal_in_km/s": 5.78, "shear_sound_speed_of_a_polycrystal_in_km/s": 3.25, "Debye_mean_of_the_sound_speeds_in_km/s": 3.62, "highest_sound_speed_in_any_direction_in_km/s": 5.82, "lowest_sound_speed_in_any_direction_in_km/s": 3.17, "acoustic_impedance_of_a_polycrystal_in_MRayl": 39.3, "Debye_temperature_from_the_elastic_constants_in_K": 406, "least_lattice_thermal_conductivity_at_300_K_by_Cahill's_model_in_W/(m_K)": 0.86, "lattice_thermal_conductivity_at_300_K_by_Slack's_formula_in_W/(m_K)": 35.5}, "structure": {"cell": {"a": 5.305}, "sites": [["La", "4a", 0, 0, 0], ["N", "4b", 0.5, 0.5, 0.5]], "relaxed_in": "r²SCAN", "starting_structure": "a measured one from the Crystallography Open Database"}, "notes_on_the_results": {"notes": ["Sound, from the elastic constants by the DFT code's r²SCAN: in a polycrystal 5.78 km/s lengthwise and 3.25 in shear, from a bulk modulus of 132 GPa, a shear modulus of 71.9 GPa and a density of 6.80 g/cm³. Its acoustic impedance is 39.3 MRayl.", "The three waves' speeds in km/s are 5.72, 3.31 and 3.31 along a. Over all directions they range from 3.17 to 5.82.", "Debye temperature: 406 K, from a mean speed of 3.62 km/s, which is over the single crystal's directions and weights the slowest waves most.", "Cahill's model gives 0.86 W/(m K) at 300 K for the conductivity that its lattice would have as a glass, which is roughly the least that it could have.", "Slack's formula gives 35 W/(m K) at 300 K, for 2 atoms in the primitive cell and a Grüneisen parameter of 1.60, which is only guessed from Poisson's ratio, 0.27. No scattering of phonons was calculated."]}, "run_times": {"this_calculation": ["r²SCAN relaxation in a fixed cell for the elastic constants, 2 runs (2 atoms, 22×22×22 k-mesh, 1 step): 5 to 6 s each on 16 vCPUs (AMD EPYC)."]}}